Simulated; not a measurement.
{"formula": "TmRh4B4", "space_group": "P4_2/nmc", "property": "optical response and colour of a metal", "method": {"name": "r²SCAN", "program": "our DFT code", "known_error": "In our tests on 21 metals, its reflectance near 633 nm missed the measured one by 4 percentage points in the median, but by 19 to 28 in copper, TiN and AuAl₂, and in an earlier test by 38 in VN."}, "notes": ["The spectrum is that of independent particles, without local fields or spin–orbit coupling. The free electrons' damping isn't calculated, but taken as 0.1 eV. The transitions between bands are smeared by 0.1 eV, and their lifetimes, which would smooth peaks and dips, are left out.", "A reflectance is a flat surface's at normal incidence, and the colour is that of its mirror reflection in daylight. They and ε are means over polarisations. The film is free-standing and has that mean ε, and the sunlight is AM1.5G. The sphere is far smaller than the wavelength, and a value for a range is a mean over photon energy. The dip is the lowest clear local minimum from 390 to 750 nm, and its place is only rough.", "The 4f electrons of Tm are held in the core, so every transition from or to them is missing.", "The lowest plasmon is taken as the first energy at which ε₁ rises through zero with an ε₂ under 2, or under 5 if that zero is sharp. The strongest peak of energy loss can lie far higher. Over 8 eV ε₁ often grazes zero, so the plasmon can be many eV wide, and another zero could have counted. Its energy hasn't been tested against measurement.", "The remaining notes are on the crystal's structure and ground state.", "Tm is calculated as trivalent, with its 4f electrons held in the core, so their moment and levels are left out. Its PAW file is pslibrary's, regenerated with an added f projector that was set by agreement with VASP."], "values": {"unscreened_plasma_energy_of_free_electrons_eV": 3.75, "least_unscreened_plasma_energy_over_polarisations_eV": 3.33, "polarisation_of_plasmon_and_onset": "across c", "lowest_plasmon_eV": 19.13, "interband_onset_eV": null, "reflectance_percent": {"450 nm": 53, "550 nm": 51, "633 nm": 54, "650 nm": 56}, "permittivity_at_633_nm": {"ε1": -0.61, "ε2": 20}, "dip_in_reflectance": {"wavelength_nm": 490, "reflectance_percent": 48}, "interband_ε2": {"0.5 eV": 53, "0.75 eV": 39, "1 eV": 24, "1.25 eV": 26, "1.5 eV": 27, "2 eV": 19, "3 eV": 16, "5 eV": 8.3}, "plasmonic_quality_−ε1/ε2_at_633_nm": 0.03, "colour_CIELAB": {"L*": 77, "a*": 3, "b*": -1, "C*": 3}, "sunlight_absorbed_by_an_opaque_piece_percent": 44, "daylight_through_a_10_nm_film_percent": 24, "width_of_hyperbolic_range_eV": 0.0, "absorption_of_a_small_sphere_in_water_um2_per_um3": {"400 to 700 nm": 14, "700 to 1350 nm": 5.2}, "mean_interband_ε2_from_800_to_2500_nm": 31}, "structure": {"origin_choice": 2, "cell": {"a": 5.292, "c": 7.376}, "sites": [["Tm", "2a", 0.75, 0.25, 0.75], ["Rh", "8g", 0.25, 0.5015, 0.6035], ["B", "8g", 0.25, 0.0801, 0.8986]], "relaxed_in": "r²SCAN", "starting_structure": "a calculated one from the Materials Project"}, "ground_state": {"method": "r²SCAN", "program": "our DFT code", "energy_above_hull_meV_per_atom": 16, "magnetic_order_without_4f_moments": "none"}, "notes_on_the_results": {"notes": ["The free electrons' plasma energy is 3.75 eV (3.9 across c and 3.3 along c). The plasmon is given for light polarised across c, where the crystal conducts best. That polarisation's ε₁ first rises through zero at 1.23 eV, but with an ε₂ of 22 that is too damped to count as a plasmon. The lowest zero that is sharp, or has little loss, is the plasmon at 19.13 eV.", "For light polarised across c, the ε₂ of the transitions between bands is already over 1 at 0.3 eV, the lowest energy that is looked at, so no onset is given. A clear window, in which it stays under 1 just above the plasmon, is looked for only where the plasmon lies under 5 eV.", "At 633 nm, depending on the polarisation, it reflects 52% across c and 58% along c, a contrast of 5 points by the unrounded values.", "The absorption of a small sphere of it in water has no strong, clear peak between 0.5 and 5 eV, but rises to 42 μm² per μm³ by 5 eV. The sphere's plasmon needs ε₁ near −3.5 and a small ε₂.", "From 6.83 eV to 7.30 eV, ε₁ is negative for one polarisation and positive for another, and that is the widest of several such stretches. But to count as hyperbolic it has to be larger in size than ε₂ in both, and no such range is 0.05 eV wide. Within that stretch it comes nearest at 7.20 eV, where ε is 0.85 + 7.4i across c and −0.24 + 6.7i along c."]}, "run_times": {"this_property": ["Our DFT code, r²SCAN single point with independent-particle optics (18 atoms, 256 k-points, 211 bands, k·p interpolation between the k-points): 2.5 min on 4 vCPUs (AMD EPYC)."]}}